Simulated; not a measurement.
{"formula": "Ta3Nb2Al", "space_group": "Cmmm", "property": "optical response and colour of a metal", "method": {"name": "r²SCAN", "program": "dft", "known_error": "In our tests on 21 metals, its reflectance near 633 nm missed the measured one by 4 percentage points in the median, but by 19 to 28 in copper, TiN and AuAl₂, and in an earlier test by 38 in VN."}, "notes": ["The spectrum is that of independent particles, without local fields or spin–orbit coupling. The free electrons' damping isn't calculated, but taken as 0.1 eV. The transitions between bands are smeared by 0.1 eV, and their lifetimes, which would smooth peaks and dips, are left out.", "A reflectance is a flat surface's at normal incidence, and the colour is that of its mirror reflection in daylight. They and ε are means over polarisations. The film is free-standing and has that mean ε, and the sunlight is AM1.5G. The sphere is far smaller than the wavelength, and a value for a range is a mean over photon energy.", "The lowest plasmon is taken as the first energy at which ε₁ rises through zero with an ε₂ under 2, or under 5 if that zero is sharp. The strongest peak of energy loss can lie far higher. Over 8 eV ε₁ often grazes zero, so the plasmon can be many eV wide, and another zero could have counted. Its energy hasn't been tested against measurement."], "structure": {"cell": {"a": 4.51, "b": 13.579, "c": 3.453}, "sites": [["Ta", "2a", 0, 0, 0], ["Ta", "4i", 0, 0.3292, 0], ["Nb", "4j", 0, 0.1598, 0.5], ["Al", "2c", 0.5, 0, 0.5]], "relaxed_in": "r²SCAN", "starting_structure": "a calculated one from the Alexandria database"}, "values": {"unscreened_plasma_energy_of_free_electrons_eV": 4.5, "least_unscreened_plasma_energy_over_polarisations_eV": 3.88, "polarisation_of_plasmon_and_onset": "along c", "lowest_plasmon_eV": 20.85, "interband_onset_eV": null, "reflectance_percent": {"450 nm": 54, "550 nm": 60, "633 nm": 61, "650 nm": 60}, "permittivity_at_633_nm": {"ε1": 0.37, "ε2": 32}, "interband_ε2": {"0.5 eV": 97, "0.75 eV": 61, "1 eV": 45, "1.25 eV": 32, "1.5 eV": 28, "2 eV": 31, "3 eV": 15, "5 eV": 14}, "colour_CIELAB": {"L*": 82, "a*": -1, "b*": 6, "C*": 6}, "sunlight_absorbed_by_an_opaque_piece_percent": 38, "daylight_through_a_10_nm_film_percent": 17, "width_of_hyperbolic_range_eV": 0.0, "absorption_of_a_small_sphere_in_water_um2_per_um3": {"400 to 700 nm": 13, "700 to 1350 nm": 4.4}, "mean_interband_ε2_from_800_to_2500_nm": 48}, "ground_state": {"method": "r²SCAN", "program": "dft", "energy_above_hull_meV_per_atom": 70, "magnetic_order": "none"}, "notes_on_the_results": {"notes": ["The free electrons' plasma energy is 4.50 eV (3.9 along a, 4.2 along b and 5.3 along c). The plasmon is given for light polarised along c, where the crystal conducts best. That polarisation's ε₁ first rises through zero at 1.74 eV, but with an ε₂ of 27 that is too damped to count as a plasmon. The lowest zero that is sharp, or has little loss, is the plasmon at 20.85 eV.", "For light polarised along c, the ε₂ of the transitions between bands is already over 1 at 0.3 eV, the lowest energy that is looked at, so no onset is given. A clear window, in which it stays under 1 just above the plasmon, is looked for only where the plasmon lies under 5 eV.", "At 633 nm, by axis, ε is 1.8 + 33i along a, 0.42 + 31i along b and −1.1 + 31i along c.", "The absorption of a small sphere of it in water has no strong, clear peak between 0.5 and 5 eV, but rises to 37 μm² per μm³ by 5 eV. The sphere's plasmon needs ε₁ near −3.5 and a small ε₂.", "From 3.97 eV to 4.48 eV, ε₁ is negative for one polarisation and positive for another, and that is the widest of several such stretches. But to count as hyperbolic it has to be larger in size than ε₂ in both, and no such range is 0.05 eV wide. Within that stretch it comes nearest at 4.34 eV, where ε is −0.18 + 17i along a, −0.87 + 16i along b and 0.81 + 15i along c."]}, "run_times": {"this_property": ["r²SCAN single point with independent-particle optics (6 atoms, 560 k-points, 140-point k-mesh for the optics, 92 bands, k·p interpolation between the k-points): 47 s on 4 vCPUs (AMD EPYC)."]}}